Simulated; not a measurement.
{"formula": "Al2O3", "space_group": "R-3c", "property": "sound speeds, the Debye temperature, and rough estimates of the thermal conductivity", "method": {"name": "Christoffel's equation for sound, starting from the crystal as relaxed in revPBE+D3", "program": "dft", "run_in": "revPBE+D3", "by_quantity": ["Debye temperature, longitudinal speed of sound, transverse speed of sound: revPBE+D3, from the elastic constants"], "in_general": "The elastic constants, from strained cells in the ground state's own method, give the speeds and the Debye temperature. Cahill's model gives the conductivity of a glass, and Slack's formula a rough one for the crystal, with no scattering calculated and the anharmonicity guessed from Poisson's ratio. In our test on 51 measured crystals, with r²SCAN's elastic constants, Slack's was typically off by a factor of 2.6, either way. The ground state's own program gives the stresses. Our own scripts fit the elastic constants to them, and apply the published formulas."}, "values": {"longitudinal_sound_speed_of_a_polycrystal_in_km/s": 10.61, "shear_sound_speed_of_a_polycrystal_in_km/s": 6.26, "Debye_mean_of_the_sound_speeds_in_km/s": 6.92, "highest_sound_speed_in_any_direction_in_km/s": 10.95, "lowest_sound_speed_in_any_direction_in_km/s": 5.73, "acoustic_impedance_of_a_polycrystal_in_MRayl": 41.9, "Debye_temperature_from_the_elastic_constants_in_K": 1007, "least_lattice_thermal_conductivity_at_300_K_by_Cahill's_model_in_W/(m_K)": 1.79, "lattice_thermal_conductivity_at_300_K_by_Slack's_formula_in_W/(m_K)": 48.8}, "structure": {"cell": {"a": 4.776, "c": 13.027}, "sites": [["Al", "12c", 0, 0, 0.148], ["O", "18e", 0.3068, 0, 0.25]], "relaxed_in": "revPBE+D3", "starting_structure": "a measured one from the Crystallography Open Database"}, "notes_on_the_results": {"notes": ["Sound, from the elastic constants by the DFT code's revPBE+D3: in a polycrystal 10.61 km/s lengthwise and 6.26 in shear, from a bulk modulus of 238 GPa, a shear modulus of 155 GPa and a density of 3.95 g/cm³. Its acoustic impedance is 41.9 MRayl.", "The three waves' speeds in km/s are 10.84, 6.55 and 5.73 along a; 10.86, 6.02 and 6.02 along c. Over all directions they range from 5.73 to 10.95.", "Debye temperature: 1007 K, from a mean speed of 6.92 km/s, which is over the single crystal's directions and weights the slowest waves most.", "Cahill's model gives 1.79 W/(m K) at 300 K for the conductivity that its lattice would have as a glass, which is roughly the least that it could have.", "Slack's formula gives 49 W/(m K) at 300 K, for 10 atoms in the primitive cell and a Grüneisen parameter of 1.42, which is only guessed from Poisson's ratio, 0.23. No scattering of phonons was calculated."]}, "run_times": {"this_calculation": ["revPBE+D3 relaxation in a fixed cell for the elastic constants, 4 runs (10 atoms, 6×6×6 k-mesh): from 27 s (4 steps) to 40 s (5 steps) on 4 vCPUs (Intel Xeon), summing to 2.3 min."]}}